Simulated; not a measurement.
{"formula": "BaIr(PO4)2", "space_group": "C2/m", "property": "band gap", "method": {"name": "HSE06, without phonons or spin–orbit coupling", "program": "The DFT code (and the DFT code for the ground state's spin–orbit coupling)", "known_error": "In our one test on a magnet of a 4d or 5d metal HSE06's gap was about 2 eV wider than the measured one, and in 44 magnetic insulators of 3d metals it missed by 0.7 eV on average."}, "notes": ["Whether the gap is direct is judged in the zone of the magnetic cell, which is twice as large as the crystal's primitive cell and folds its bands.", "HSE06 with spin–orbit coupling isn't set up here for magnets.", "Spin–orbit coupling, which is left out, may change this gap.", "An atomic sphere holds only a third to three quarters of a 4d or 5d ion's spin.", "The remaining notes are on the crystal's structure and ground state.", "The magnetic orders were compared without spin–orbit coupling, which is strong on Ir, and can change which is lowest.", "r²SCAN can choose the wrong magnetic order, or give one to a crystal that really has none."], "caution": "Some of these results are doubtful; see the notes after them.", "values": {"band_gap_eV": 1.56, "gap_type": "indirect", "least_direct_gap_eV": 1.64, "band_gap_with_spin_orbit_eV": null, "sizes_of_the_largest_moments_within_atomic_spheres_μB": {"Ir": 0.48}}, "structure": {"cell": {"a": 8.044, "b": 5.218, "c": 7.84, "beta": 95.53}, "sites": [["Ba", "2a", 0, 0, 0], ["Ir", "2c", 0, 0, 0.5], ["P", "4i", 0.3734, 0, 0.7016], ["O", "4i", 0.2428, 0, 0.5449], ["O", "4i", 0.3134, 0, 0.8785], ["O", "8j", 0.0158, 0.2572, 0.3115]], "relaxed_in": "r²SCAN", "starting_structure": "a calculated one, made by putting other elements into a structure from the Materials Project or the Crystallography Open Database and relaxing it with the learned potential PET-OMat"}, "ground_state": {"method": "r²SCAN", "program": "The DFT code, and the DFT code for spin–orbit coupling, in r²SCAN's locally collinear form", "energy_above_hull_meV_per_atom": 32, "band_gap_eV": 0.27, "band_gap_with_spin_orbit_eV": 0.43, "magnetic_order": "antiferromagnetic", "kind_of_order_is_decided_in_this_method": false}, "notes_on_the_results": {"notes": ["HSE06 can hold up moments and open a false gap in a compound of a 4d or 5d metal that is really a metal, as many ruthenates and molybdates are.", "The remaining notes are on the crystal's structure and ground state.", "In its magnetic order, a distortion strains the crystal by up to 0.4% and shifts atoms by up to 0.03 Å, which is averaged out in the structure that is given.", "Spin–orbit coupling takes the ground state's largest spin moment from 0.43 to 0.10 μB.", "The two runs' gaps are 0.44 eV with the coupling and 0.28 eV without it, and the gap that is given adds that change to the ground state's own. The spins' common axis was held where it started, and another may be lower in energy.", "With spin–orbit coupling, Ir's spin density can point many ways within each atom, and r²SCAN has no unique form for that. The run with it takes the locally collinear form, which follows the spin's direction at each point. The gap and Ir's spin can depend strongly on that choice, and on the code. The projected form, which is the DFT code's default and takes only the spin along one axis, tends to give narrower gaps, and the multicollinear form wider ones. None is known to be the most accurate."]}, "run_times": {"this_property": ["HSE06 single point with band energies, 2 runs (24 atoms, 32 k-points, spin-polarised): 96 s (bands at 2 k-points) and 1.8 min (bands at 7 k-points) on 16 vCPUs (AMD EPYC)."]}}